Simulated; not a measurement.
{"formula": "AgZn2WO6", "space_group": "C2/m", "property": "electric field gradients and quadrupole couplings", "method": {"name": "r²SCAN", "program": "dft", "known_error": "In our tests on 74 crystals, none a known magnet or with a U, 83 quadrupole couplings lay typically 10% from the measured ones, but small ones can be far off, and in four salts with nearly degenerate d orbitals Fe's Mössbauer splittings were mostly 1.6 to 3 times too large."}, "notes": ["The gradients are for atoms at rest. Vzz is the tensor's principal value of largest size. A coupling is the size of eQVzz/h, for the isotope's tabulated quadrupole moment Q (Stone, IAEA, INDC(NDS)-0833, 2021). A site's number counts its element's sites in the structure's order.", "Spin–orbit coupling is left out, which can move the gradients at and beside W. In our tests it moved some heavy elements' by next to nothing, and Bi's in Bi₂Se₃ by over half.", "We haven't compared a gradient at W with measurement, so the known error doesn't cover it.", "The gradients are those of the magnetic state, whose order, uneven filling of the orbitals or slight distortion can give a site a gradient or an asymmetry that the structure's symmetry forbids. Where it makes a site's atoms differ, the largest is given. An NQR line leaves out the hyperfine field of that order, which would split it.", "The remaining notes are on the crystal's structure and ground state.", "r²SCAN can choose the wrong magnetic order, or give one to a crystal that really has none."], "caution": "The crystal's structure or ground state is in some doubt; see the notes after the results.", "values": {"sites": {"Ag": {"Vzz_1e21_V_per_m2": -4.43, "asymmetry": 0.55}, "Zn": {"Vzz_1e21_V_per_m2": -5.93, "asymmetry": 0.79, "Vzz_axis": "at 19° to its shortest bond (to O)", "isotope": "67Zn", "quadrupole_coupling_size_MHz": 17.5, "highest_NQR_line_MHz": 4.79}, "W": {"Vzz_1e21_V_per_m2": -42.5, "asymmetry": 0.12}, "O1": {"Vzz_1e21_V_per_m2": 3.0, "asymmetry": 0.21, "isotope": "17O", "quadrupole_coupling_size_MHz": 1.86, "highest_NQR_line_MHz": 0.553}, "O2": {"Vzz_1e21_V_per_m2": 3.53, "asymmetry": 0.25, "isotope": "17O", "quadrupole_coupling_size_MHz": 2.19, "highest_NQR_line_MHz": 0.648}}}, "structure": {"cell": {"a": 10.207, "b": 5.415, "c": 4.979, "beta": 118.1}, "sites": [["Ag", "2a", 0, 0, 0], ["Zn", "4i", 0.2507, 0, 0.8282], ["W", "2d", 0, 0.5, 0.5], ["O", "4i", 0.3371, 0, 0.5687], ["O", "8j", 0.1002, 0.2503, 0.8169]], "relaxed_in": "r²SCAN", "starting_structure": "a calculated one from the Materials Project"}, "ground_state": {"method": "r²SCAN", "program": "dft", "energy_above_hull_meV_per_atom": 90, "magnetic_order": "antiferromagnetic"}, "notes_on_the_results": {"notes": ["The remaining notes are on the crystal's structure and ground state.", "Learned potentials relaxed some other structures of this formula and put them higher, and DFT didn't calculate them, so one may still be lower.", "Without a U, the gap in r²SCAN of a compound with moments on an open d shell can be several times too narrow."]}, "run_times": {"this_property": ["r²SCAN single point with electric field gradients (20 atoms, 192 k-points, spin-polarised): 48 s on 16 vCPUs (AMD EPYC)."]}}